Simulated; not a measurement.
{"material": "LaScO₃/KNb₀.₇₅Sb₀.₂₅O₃ on LaScO₃(001)", "family": "junctions of perovskite oxides", "design": {"substrate": "LaScO3", "face": "001", "first": "LaScO3", "second": "KNb0.75Sb0.25O3"}, "junction": "LaScO₃/KNb₀.₇₅Sb₀.₂₅O₃ on LaScO₃(001)", "structure": "perovskite", "substrate": "LaScO₃", "face": "(001)", "method": {"program": "dft", "version": "0.2.0 for most permittivities and relaxations of superlattices", "settings": "PAW at 520 eV. Each layer is relaxed in r²SCAN as a strained bulk crystal. Its band edges are those of a dielectric-dependent hybrid, which is PBE0 with its share of exact exchange set once to the inverse of the layer's electronic permittivity in r²SCAN. r²SCAN adds the shifts from a finer k-mesh and from spin–orbit coupling. The potentials at the atoms of an r²SCAN superlattice line up the two layers, whose middles are held while the interfaces relax, and the barriers are the mean of its two interfaces'."}, "check_against_measurements": {"summary": "The barrier for holes was compared with five measured junctions (Schafranek et al., 2011; Treske et al., 2015; Baniecki et al., 2017; Kim et al., 2019; Hoffmann et al., 2026), which are too few for a verdict. Two of the five are photoemission values that their authors think 0.3 and 0.4 eV too small, and two more junctions were left out since laboratories disagree. Its mean error was 0.58 eV in a value, more than the measured values' mean size of 0.34 eV, and 0.43 eV in a change between two junctions, which beats predicting no change (0.73 eV) only through one of the five. Two barriers calculated as 1.1 eV were measured as 0.16 and 0.30 eV, and one calculated as −0.54 eV as 0.15 eV. HSE06, which hadn't been chosen beforehand, did better on the same five, with 0.37 eV in a value and 0.16 eV in a change. The barrier for electrons did worse than predicting no change, with a mean error of 1.2 eV on six junctions, whose values were derived from valence offsets and gaps, or from tunnelling fits that their authors call underestimates (Kim et al., 2017 and 2019; Cho et al., 2021). Alloys and the gaps are unchecked.", "properties": {"barrier for holes": {"bar": "missed, with too few cases, an error in a change of 0.43 eV, against a bar of 0.35 and 0.73 for predicting no change, and an error in a value of 0.58 eV, against a bar of 0.17", "least_change_taken_as_resolved": "0.75 eV"}}, "failed": {"barrier for electrons": "an error in a change of 0.83 eV, against a bar of 0.13 and 0.27 for predicting no change"}}, "warnings": "An alloy is one small ordered cell, the interfaces are undoped, and the atoms don't vibrate. Whether a layer could be grown, or would relax its strain, separate or take another structure, is untested. Each bulk layer keeps a centre of inversion, so a ferroelectric is calculated unpolarised. The superlattice's free planes can polarise. In five junctions with a titanate, barring their moves in the plane changed the r²SCAN line-up by up to 0.05 eV. Relaxed in the DFT code's r²SCAN, eleven alloys' lattice constants lay from 0.1% below to 0.8% above the interpolated ones, so an alloy's strains can be out by that much. Two B cations in equal amounts are in rock-salt order, whose gap may be far from a random alloy's. The layers share an AO plane at one interface and a BO₂ plane at the other, and the barriers are the mean of the two. Those planes leave no charge even where the cations' valences differ, so any electron gas is left out.", "definitions": "The barrier for electrons is the second layer's conduction edge less the first's, and that for holes is the first's valence edge less the second's. Of the four methods, the last is the result, and the only one that the check against measurements speaks of. The substrate only sets the lattice in the plane. Strain is positive under tension, against a lattice that in an alloy is interpolated linearly between calculated ones.", "barriers_from_the_first_layer_into_the_second_eV": {"r²SCAN": {"electrons": -2.726, "holes": 0.198}, "HSE06": {"electrons": -3.198, "holes": 0.209}, "dielectric-dependent hybrid": {"electrons": -3.193, "holes": 0.081}, "that hybrid with spin–orbit coupling": {"electrons": -3.204, "holes": 0.091}}, "calculated_alignment": "between straddling and staggered, as one barrier is under 0.1 eV", "layers": [{"material": "LaScO₃", "is_an_ordered_model_of_an_alloy": false, "strains_along_the_cell_vectors_in_the_plane_percent": [0.0, 0.0], "principal_strains_in_the_plane_percent": [0.0, 0.0], "strain_along_the_growth_percent": -0.12, "mean_bonds_A": {"Sc–O": 2.104}, "mean_B_O_B_angles_degrees": {"in the plane": 149.3, "across the plane": 147.5}, "electronic_permittivity_r2scan": 4.64, "share_of_exact_exchange": 0.216, "orbitals_of_the_edges_r2scan": {"valence": {"O 2p": 0.96, "La 5p": 0.011, "La 5d": 0.019, "La 4f": 0.006}, "conduction": {"O 2p": 0.022, "Sc 3d": 0.63, "La 5d": 0.099, "La 4f": 0.249}}, "gap_eV": {"r²SCAN": 4.437, "HSE06": 5.776, "dielectric-dependent hybrid": 6.172, "that hybrid with spin–orbit coupling": 6.168}, "structure_before_relaxing_A": {"symbols": ["O", "O", "O", "O", "O", "O", "O", "O", "O", "O", "O", "O", "Sc", "Sc", "Sc", "Sc", "La", "La", "La", "La"], "cell": [[5.733, 0.0, 0.0], [0.0, 5.733, 0.0], [0.0, 0.0, 8.107]], "positions": [[1.289925, 1.576575, -0.202692], [4.156425, 1.289925, 0.202692], [1.576575, 4.443075, -0.202692], [4.443075, 4.156425, 0.202692], [0.286626, 0.0, 2.02675], [2.579874, 2.8665, 2.02675], [1.289925, 1.576575, 4.256192], [4.156425, 1.289925, 3.850808], [1.576575, 4.443075, 4.256192], [4.443075, 4.156425, 3.850808], [-0.286626, 0.0, 6.08025], [3.153126, 2.8665, 6.08025], [0.0, 0.0, 0.0], [2.8665, 2.8665, 0.0], [0.0, 0.0, 4.0535], [2.8665, 2.8665, 4.0535], [2.8665, 0.0, 2.02675], [0.0, 2.8665, 2.02675], [2.8665, 0.0, 6.08025], [0.0, 2.8665, 6.08025]]}, "structure_after_relaxing_A": {"symbols": ["O", "O", "O", "O", "O", "O", "O", "O", "O", "O", "O", "O", "Sc", "Sc", "Sc", "Sc", "La", "La", "La", "La"], "cell": [[5.733, 0.0, 0.0], [0.0, 5.733, 0.0], [0.0, 0.0, 8.097501]], "positions": [[1.182107, 1.69116, 7.6738], [4.048607, 1.17534, 0.423701], [1.684393, 4.55766, 7.6738], [4.550893, 4.04184, 0.423701], [0.56364, 0.175148, 2.024375], [2.30286, 3.041648, 2.024375], [1.182107, 1.69116, 4.472452], [4.048607, 1.17534, 3.625049], [1.684393, 4.55766, 4.472452], [4.550893, 4.04184, 3.625049], [5.16936, -0.175148, 6.073126], [3.43014, 2.691352, 6.073126], [0.0, 0.0, -0.0], [2.8665, 2.8665, -0.0], [0.0, 0.0, 4.048751], [2.8665, 2.8665, 4.048751], [2.921745, -0.229547, 2.024375], [-0.055245, 2.636953, 2.024375], [2.811255, 0.229547, 6.073126], [0.055245, 3.096047, 6.073126]]}}, {"material": "KNb₀.₇₅Sb₀.₂₅O₃", "is_an_ordered_model_of_an_alloy": true, "strains_along_the_cell_vectors_in_the_plane_percent": [1.65, 1.65], "principal_strains_in_the_plane_percent": [1.65, 1.65], "strain_along_the_growth_percent": -0.63, "mean_bonds_A": {"Nb–O": 2.011, "Sb–O": 2.014}, "mean_B_O_B_angles_degrees": {"in the plane": 180.0, "across the plane": 180.0}, "electronic_permittivity_r2scan": 5.16, "share_of_exact_exchange": 0.194, "orbitals_of_the_edges_r2scan": {"valence": {"O 2p": 1.0}, "conduction": {"Nb 4d": 1.0}}, "gap_eV": {"r²SCAN": 1.909, "HSE06": 2.786, "dielectric-dependent hybrid": 3.059, "that hybrid with spin–orbit coupling": 3.056}, "structure_before_relaxing_A": {"symbols": ["O", "O", "O", "O", "O", "O", "O", "O", "O", "O", "O", "O", "Nb", "Nb", "Nb", "Sb", "K", "K", "K", "K"], "cell": [[5.733, 0.0, 0.0], [0.0, 5.733, 0.0], [0.0, 0.0, 7.898115]], "positions": [[1.289925, 1.576575, -0.197457], [4.156425, 1.289925, 0.197457], [1.576575, 4.443075, -0.197457], [4.443075, 4.156425, 0.197457], [0.286644, 0.0, 1.974529], [2.579856, 2.8665, 1.974529], [1.289925, 1.576575, 4.146514], [4.156425, 1.289925, 3.7516], [1.576575, 4.443075, 4.146514], [4.443075, 4.156425, 3.7516], [-0.286644, 0.0, 5.923586], [3.153144, 2.8665, 5.923586], [0.0, 0.0, 0.0], [2.8665, 2.8665, 0.0], [0.0, 0.0, 3.949057], [2.8665, 2.8665, 3.949057], [2.8665, 0.0, 1.974529], [0.0, 2.8665, 1.974529], [2.8665, 0.0, 5.923586], [0.0, 2.8665, 5.923586]]}, "structure_after_relaxing_A": {"symbols": ["O", "O", "O", "O", "O", "O", "O", "O", "O", "O", "O", "O", "Nb", "Nb", "Nb", "Sb", "K", "K", "K", "K"], "cell": [[5.733, 0.0, 0.0], [0.0, 5.733, 0.0], [2.3e-05, 3e-06, 7.925565]], "positions": [[1.433438, 1.433446, 7.925566], [4.299602, 1.433422, -3e-06], [1.43342, 4.299581, 7.925568], [4.299584, 4.299558, -1e-06], [-6e-06, -5e-06, 1.98151], [2.86651, 2.866498, 1.980229], [1.431756, 1.431767, 3.962778], [4.301261, 1.431766, 3.962789], [1.431762, 4.301238, 3.962776], [4.301266, 4.301237, 3.962787], [5.733029, 8e-06, 5.944054], [2.866513, 2.866505, 5.945335], [-0.0, -0.0, -0.0], [2.8665, 2.8665, -0.0], [1.1e-05, 2e-06, 3.962782], [2.866511, 2.866502, 3.962782], [2.866504, -3e-06, 1.976622], [5e-06, 2.866498, 1.976635], [2.866518, 6e-06, 5.948942], [1.8e-05, 2.866505, 5.94893]]}}], "superlattice": {"thicknesses_A": {"KNb₀.₇₅Sb₀.₂₅O₃": 21.8, "LaScO₃": 26.3}, "atoms_held": [1, 3, 6, 8, 11, 14, 17, 20, 23, 26, 29, 31, 34, 36, 39, 42, 45, 48, 51, 53, 56, 59, 63, 66, 70, 73, 76, 79, 82, 85, 89, 92, 95, 98, 102, 105, 108, 111, 115, 118], "structure_before_relaxing_A": {"symbols": ["O", "O", "O", "O", "O", "O", "O", "O", "O", "O", "O", "O", "O", "O", "O", "O", "O", "O", "O", "O", "O", "O", "O", "O", "O", "O", "O", "O", "O", "O", "O", "O", "O", "Nb", "Nb", "Nb", "Nb", "Nb", "Nb", "Nb", "Nb", "Sb", "Sb", "Sb", "K", "K", "K", "K", "K", "K", "K", "K", "K", "K", "K", "O", "O", "O", "O", "O", "O", "O", "O", "O", "O", "O", "O", "O", "O", "O", "O", "O", "O", "O", "O", "O", "O", "O", "O", "O", "O", "O", "O", "O", "O", "O", "O", "O", "O", "O", "O", "O", "O", "O", "Sc", "Sc", "Sc", "Sc", "Sc", "Sc", "Sc", "Sc", "Sc", "Sc", "Sc", "Sc", "Sc", "La", "La", "La", "La", "La", "La", "La", "La", "La", "La", "La", "La", "La"], "cell": [[5.733, 0.0, 0.0], [0.0, 5.733, 0.0], [6.3e-05, 8e-06, 48.112182]], "positions": [[1.433415, 1.433443, 1e-06], [1.433438, 1.433446, 7.925566], [1.433461, 1.433449, 15.851131], [4.299625, 1.433425, 7.925562], [4.299648, 1.433428, 15.851127], [1.433397, 4.299578, 3e-06], [1.43342, 4.299581, 7.925568], [1.433443, 4.299584, 15.851133], [4.299607, 4.299561, 7.925564], [4.29963, 4.299564, 15.851129], [5.732994, 5.732995, 1.98151], [1.7e-05, 5.732998, 9.907075], [4e-05, 5.733001, 17.83264], [2.86651, 2.866498, 1.980229], [2.866533, 2.866501, 9.905794], [2.866556, 2.866504, 17.831359], [1.431756, 1.431767, 3.962778], [1.431779, 1.43177, 11.888343], [1.431802, 1.431773, 19.813908], [4.301261, 1.431766, 3.962789], [4.301284, 1.431769, 11.888354], [4.301307, 1.431772, 19.813919], [1.431762, 4.301238, 3.962776], [1.431785, 4.301241, 11.888341], [1.431808, 4.301244, 19.813906], [4.301266, 4.301237, 3.962787], [4.301289, 4.30124, 11.888352], [4.301312, 4.301243, 19.813917], [2.9e-05, 8e-06, 5.944054], [5.2e-05, 1.1e-05, 13.869619], [2.866513, 2.866505, 5.945335], [2.866536, 2.866508, 13.8709], [2.866559, 2.866511, 21.796465], [0.0, -0.0, 0.0], [2.3e-05, 3e-06, 7.925565], [4.6e-05, 6e-06, 15.85113], [2.866523, 2.866503, 7.925565], [2.866546, 2.866506, 15.85113], [1.1e-05, 2e-06, 3.962782], [3.4e-05, 5e-06, 11.888347], [5.7e-05, 8e-06, 19.813912], [2.866511, 2.866502, 3.962782], [2.866534, 2.866505, 11.888347], [2.866557, 2.866508, 19.813912], [2.866504, 5.732997, 1.976622], [2.866527, 5.733, 9.902187], [2.86655, 3e-06, 17.827752], [5e-06, 2.866498, 1.976635], [2.8e-05, 2.866501, 9.9022], [5.1e-05, 2.866504, 17.827765], [2.866518, 6e-06, 5.948942], [2.866541, 9e-06, 13.874507], [1.8e-05, 2.866505, 5.94893], [4.1e-05, 2.866508, 13.874495], [6.4e-05, 2.866511, 21.80006], [1.18217, 1.691168, 23.395978], [1.18217, 1.691168, 31.493479], [1.18217, 1.691168, 39.59098], [4.04867, 1.175348, 24.24338], [4.04867, 1.175348, 32.340881], [4.04867, 1.175348, 40.438382], [4.048607, 1.17534, 0.423701], [1.684456, 4.557668, 23.395978], [1.684456, 4.557668, 31.493479], [1.684456, 4.557668, 39.59098], [4.550956, 4.041848, 24.24338], [4.550956, 4.041848, 32.340881], [4.550956, 4.041848, 40.438382], [4.550893, 4.04184, 0.423701], [0.563703, 0.175156, 25.844054], [0.563703, 0.175156, 33.941555], [0.563703, 0.175156, 42.039056], [2.302923, 3.041656, 25.844054], [2.302923, 3.041656, 33.941555], [2.302923, 3.041656, 42.039056], [1.18217, 1.691168, 28.292131], [1.18217, 1.691168, 36.389632], [1.18217, 1.691168, 44.487133], [4.04867, 1.175348, 27.444728], [4.04867, 1.175348, 35.542229], [4.04867, 1.175348, 43.63973], [1.684456, 4.557668, 28.292131], [1.684456, 4.557668, 36.389632], [1.684456, 4.557668, 44.487133], [4.550956, 4.041848, 27.444728], [4.550956, 4.041848, 35.542229], [4.550956, 4.041848, 43.63973], [5.169423, 5.55786, 21.795304], [5.169423, 5.55786, 29.892805], [5.169423, 5.55786, 37.990306], [5.169423, 5.55786, 46.087807], [3.430203, 2.69136, 29.892805], [3.430203, 2.69136, 37.990306], [3.430203, 2.69136, 46.087807], [6.3e-05, 8e-06, 23.819679], [6.3e-05, 8e-06, 31.91718], [6.3e-05, 8e-06, 40.014681], [2.866563, 2.866508, 23.819679], [2.866563, 2.866508, 31.91718], [2.866563, 2.866508, 40.014681], [2.8665, 2.8665, -0.0], [6.3e-05, 8e-06, 27.86843], [6.3e-05, 8e-06, 35.965931], [6.3e-05, 8e-06, 44.063432], [2.866563, 2.866508, 27.86843], [2.866563, 2.866508, 35.965931], [2.866563, 2.866508, 44.063432], [2.921808, 5.503461, 25.844054], [2.921808, 5.503461, 33.941555], [2.921808, 5.503461, 42.039056], [5.677818, 2.636961, 25.844054], [5.677818, 2.636961, 33.941555], [5.677818, 2.636961, 42.039056], [2.811318, 0.229555, 21.795304], [2.811318, 0.229555, 29.892805], [2.811318, 0.229555, 37.990306], [2.811318, 0.229555, 46.087807], [0.055308, 3.096055, 29.892805], [0.055308, 3.096055, 37.990306], [0.055308, 3.096055, 46.087807]]}, "structure_after_relaxing_A": {"symbols": ["O", "O", "O", "O", "O", "O", "O", "O", "O", "O", "O", "O", "O", "O", "O", "O", "O", "O", "O", "O", "O", "O", "O", "O", "O", "O", "O", "O", "O", "O", "O", "O", "O", "Nb", "Nb", "Nb", "Nb", "Nb", "Nb", "Nb", "Nb", "Sb", "Sb", "Sb", "K", "K", "K", "K", "K", "K", "K", "K", "K", "K", "K", "O", "O", "O", "O", "O", "O", "O", "O", "O", "O", "O", "O", "O", "O", "O", "O", "O", "O", "O", "O", "O", "O", "O", "O", "O", "O", "O", "O", "O", "O", "O", "O", "O", "O", "O", "O", "O", "O", "O", "Sc", "Sc", "Sc", "Sc", "Sc", "Sc", "Sc", "Sc", "Sc", "Sc", "Sc", "Sc", "Sc", "La", "La", "La", "La", "La", "La", "La", "La", "La", "La", "La", "La", "La"], "cell": [[5.733, 0.0, 0.0], [0.0, 5.733, 0.0], [6.3e-05, 8e-06, 48.112182]], "positions": [[1.327661, 1.455112, -0.435567], [1.433438, 1.433446, 7.925566], [1.393821, 1.423087, 15.837291], [4.299625, 1.433425, 7.925562], [4.252858, 1.459184, 15.876056], [1.450406, 4.42474, -0.444185], [1.43342, 4.299581, 7.925568], [1.394441, 4.313932, 15.83307], [4.299607, 4.299561, 7.925564], [4.251934, 4.280525, 15.872099], [5.864613, 5.737004, 1.943324], [1.7e-05, 5.732998, 9.907075], [0.036776, 5.727714, 17.822018], [2.758436, 2.873291, 2.033847], [2.866533, 2.866501, 9.905794], [2.766571, 2.875395, 17.844701], [1.419834, 1.42053, 4.018153], [1.431779, 1.43177, 11.888343], [1.478092, 1.402786, 19.959254], [4.311588, 1.422961, 3.94556], [4.301284, 1.431769, 11.888354], [4.297433, 1.420315, 19.701791], [1.418315, 4.314725, 4.019767], [1.431785, 4.301241, 11.888341], [1.504609, 4.372357, 19.974563], [4.311478, 4.315153, 3.946193], [4.301289, 4.30124, 11.888352], [4.305118, 4.314553, 19.715211], [-0.015917, 0.001674, 5.956053], [5.2e-05, 1.1e-05, 13.869619], [2.88327, 2.867544, 5.944555], [2.866536, 2.866508, 13.8709], [3.09912, 2.777357, 21.716759], [-0.059172, 0.028202, 0.01209], [2.3e-05, 3e-06, 7.925565], [0.162545, 0.001913, 15.857547], [2.866523, 2.866503, 7.925565], [3.011845, 2.870201, 15.843575], [0.021073, 0.001217, 3.98921], [3.4e-05, 5e-06, 11.888347], [-0.051901, 0.020165, 19.837303], [2.865422, 2.868182, 3.955505], [2.866534, 2.866505, 11.888347], [2.879064, 2.898525, 19.805065], [2.877485, 5.73628, 2.000614], [2.866527, 5.733, 9.902187], [2.888072, 0.00912, 17.818429], [-0.021152, 2.869016, 2.002982], [2.8e-05, 2.866501, 9.9022], [0.040639, 2.87446, 17.831807], [2.87627, 0.000925, 5.951748], [2.866541, 9e-06, 13.874507], [-0.004177, 2.867026, 5.952097], [4.1e-05, 2.866508, 13.874495], [0.029392, 2.930869, 21.867201], [1.374881, 1.519998, 23.559436], [1.18217, 1.691168, 31.493479], [1.182329, 1.69083, 39.590729], [4.118515, 1.176907, 24.114509], [4.04867, 1.175348, 32.340881], [4.049313, 1.179172, 40.441956], [4.303465, 1.350399, 0.005768], [1.801939, 4.60099, 23.528529], [1.684456, 4.557668, 31.493479], [1.682106, 4.557866, 39.589392], [4.536613, 4.077747, 24.282659], [4.550956, 4.041848, 32.340881], [4.547549, 4.0461, 40.4451], [4.415912, 4.284752, -0.004408], [0.545455, 0.140754, 25.874976], [0.563703, 0.175156, 33.941555], [0.554618, 0.175854, 42.026806], [2.322435, 3.03501, 25.856516], [2.302923, 3.041656, 33.941555], [2.306278, 3.04444, 42.02724], [1.19279, 1.687402, 28.29436], [1.18217, 1.691168, 36.389632], [1.122559, 1.740005, 44.43165], [4.061963, 1.181302, 27.427366], [4.04867, 1.175348, 35.542229], [4.010898, 1.136959, 43.679651], [1.692375, 4.554345, 28.301356], [1.684456, 4.557668, 36.389632], [1.740909, 4.614881, 44.427064], [4.568768, 4.028814, 27.457401], [4.550956, 4.041848, 35.542229], [4.588649, 4.002182, 43.697437], [5.43183, 5.720731, 21.726164], [5.167474, 5.558795, 29.89887], [5.169423, 5.55786, 37.990306], [5.288585, 5.645318, 46.058227], [3.43614, 2.686249, 29.897246], [3.430203, 2.69136, 37.990306], [3.317436, 2.730909, 46.053776], [0.071709, -0.046987, 23.87395], [6.3e-05, 8e-06, 31.91718], [-0.004207, 0.000958, 40.006065], [2.858826, 2.860655, 23.854171], [2.866563, 2.866508, 31.91718], [2.867595, 2.867136, 40.008249], [2.865032, 2.909688, 0.003644], [0.002163, -0.003657, 27.878331], [6.3e-05, 8e-06, 35.965931], [0.02226, -0.011303, 44.036249], [2.879856, 2.871155, 27.874835], [2.866563, 2.866508, 35.965931], [2.837488, 2.857702, 44.049829], [2.931318, 5.521627, 25.817137], [2.921808, 5.503461, 33.941555], [2.915166, 5.498121, 42.037074], [5.693415, 2.638277, 25.836855], [5.677818, 2.636961, 33.941555], [5.67889, 2.631704, 42.040742], [2.830668, 0.191501, 21.980485], [2.810459, 0.230062, 29.893441], [2.811318, 0.229555, 37.990306], [2.850167, 0.170497, 46.080019], [0.059957, 3.094857, 29.887185], [0.055308, 3.096055, 37.990306], [-0.030962, 3.009041, 46.092032]]}}, "run_times": ["r²SCAN relaxation of a strained layer in the DFT code, 4 runs (20 atoms): 42 to 60 s each on 16 vCPUs (AMD EPYC, Intel Xeon).", "r²SCAN bands and permittivity of a strained layer in the DFT code, 2 runs (20 atoms): 61 to 109 s each on 16 vCPUs (AMD EPYC, Intel Xeon).", "r²SCAN, HSE06, dielectric-dependent hybrid and spin–orbit levels of a strained layer in the DFT code, 2 runs (20 atoms): 66 to 133 s each on 16 vCPUs (AMD EPYC).", "r²SCAN relaxation of the superlattice (120 atoms): 374 s on 16 vCPUs (Intel Xeon)."]}